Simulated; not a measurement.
{"formula": "LiTa3O8", "space_group": "C2/c", "property": "point defect", "of": {"defect": "Li vacancy"}, "method": {"name": "HSE06 supercell at one k-point, with the atoms relaxed from where r²SCAN left them after a search in PBEsol, and corrected for its size, with r²SCAN's changes of energy in a larger supercell of 192 atoms", "program": "VASP 6.6.1, with our DFT code for the band gap and the permittivities, and pydefect 0.10.1 for the correction", "known_error": "This sort of defect wasn't checked systematically, but donors' levels deeper than 0.1 eV were 0.3 eV from measured ones on average, and anion vacancies' 0.5 eV; those tests had no larger supercell and no relaxation in the hybrid."}, "notes": ["Charges from +1 to −1 were calculated, in a supercell of 96 atoms whose images lie 10.1 Å apart. There, at one mean-value k-point, away from Γ, VASP relaxed eight defect structures with PBEsol, and then, with r²SCAN, the best at each charge that the defect held. A relaxation stops, often at its first step in the second functional, once it is predicted to gain under 4 meV more in the first or 8 meV in the second, and that gain is counted. One that runs out of steps may have up to 50 meV left. The size correction (after Kumagai and Oba) uses a static permittivity of 24 to 30 by axis.", "Only the nearest neighbours are listed, so longer bonds may be left out.", "In such a compound of Ta, HSE06's gap may be too wide as well as too narrow, and the levels' depths err with it.", "The remaining notes are on the crystal's structure and ground state.", "In a wide-gap oxide of Ti, V, Nb, Ta, Mo or W, the gap in r²SCAN is typically 0 to 15% below the measured edge of absorption, by our tests."], "caution": "Some of these results are doubtful; see the notes after them.", "structure": {"cell": {"a": 9.429, "b": 11.565, "c": 5.045, "beta": 90.95}, "sites": [["Li", "4e", 0, 0.1571, 0.25], ["Ta", "4e", 0, 0.6692, 0.25], ["Ta", "8f", 0.2406, 0.0868, 0.7463], ["O", "8f", 0.1167, 0.197, 0.6048], ["O", "8f", 0.1166, 0.3219, 0.0754], ["O", "8f", 0.1325, 0.4365, 0.5817], ["O", "8f", 0.1461, 0.0491, 0.0639]], "relaxed_in": "r²SCAN", "starting_structure": "a calculated one from the Materials Project"}, "values": {"host_band_gap_eV": 4.98, "stable_charges": null, "transition_levels": [{"charges": "0/-1", "above_valence_band_eV": null, "below_conduction_band_eV": null}]}, "ground_state": {"method": "r²SCAN", "program": "our DFT code", "energy_above_hull_meV_per_atom": 0, "magnetic_order": "none"}, "notes_on_the_results": {"notes": ["VASP then relaxed the perfect cell and three of the defect's structures in HSE06, on the same lattice. The perfect cell's atoms moved by up to 0.02 Å, which gained 0.12 eV, and the defect's structures were given the same moves beforehand. The valence-band top is the perfect cell's highest level, moved by r²SCAN's step from its k-point to the true top. The gap of 4.98 eV is HSE06's by our DFT code on r²SCAN's structure, plus the 0.04 eV by which relaxing widened it at the cell's k-point. These values leave out spin–orbit coupling, which narrows the ground state's gap by 0.03 eV.", "The study in r²SCAN has these doubts. With the Fermi level at the valence-band top, Ta on Li's site and a distant vacancy of Ta together cost 8.1 eV less, so there this vacancy may turn into such a pair. A hole traps itself beside it by 0.90 eV, and in the perfect crystal by 0.77 eV, so the defect hardly binds it, and the energy and levels at a charge of 0 aren't counted. The hybrid started only from its structures, so a level beside a charge of 0 isn't settled here either.", "With r²SCAN, VASP also relaxed the states that are stable or nearly so in a larger supercell, of 192 atoms whose images lie 13.7 Å apart, and corrected them likewise. That changed their energies by +0.01 eV at 0 and +0.01 eV at −1. HSE06 wasn't run in that cell, and its energies at those charges are given the same changes.", "As the Fermi level rises through the gap, the defect's charge seems to go from 0 to −1. (0/−1) isn't settled, and came out 0.76 eV above the valence-band top and 4.22 eV below the conduction-band bottom. No positive state was found to be stable in the gap (but no starting structure put a second hole into the first one's distortion).", "Counting from the valence-band top, the study from r²SCAN's energies, in HSE06's gap of 4.94 eV on r²SCAN's structure, has (0/−1) at 0.90 eV. That study's energy at a charge of 0 isn't plain r²SCAN's, whose self-interaction tends to spread a carrier. The trapped hole's energy is taken from its orbital, as calculated in the same structure without that carrier. Not all of that study's levels are settled.", "At a charge of −1, its 6 nearest O (at first 2.11 to 2.40 Å away) move about 0.1 Å outwards. At a charge of 0, with one unpaired electron and 75% of the atoms' spin on one O, its 6 nearest O (at first 2.11 to 2.40 Å away) move about 0.1 Å outwards.", "At a charge of +1 it can rearrange, but the best such structure that was found misses being stable by 0.03 eV where it comes nearest: one O atom nearby moves 1.5 Å towards the site, and then has 1 O at 1.44 Å.", "The defect's own relaxation in HSE06 gained 0.05 eV at +1, 0.03 eV at 0 and 0.01 eV at −1. With self-interaction taken out, the study in r²SCAN traps a hole 0.90 eV from the valence-band top, at a charge of 0. Methods can differ by half an eV or more on such a carrier, even on one structure.", "The following capture's numbers are only for information, and aren't settled, since its level isn't. At a charge of 0 the defect can capture an electron from the conduction-band bottom, which frees 4.22 eV. The atoms then move, by 3.9 amu^½ Å in mass-weighted distance, and give 1.52 eV to phonons, so the emission peaks at 2.70 eV. Of that relaxation, 0.22 eV is the correction for the cell's size, mostly for the ions' polarisation beyond it. The motion and its forces are only those within the cell. By the forces that set off that motion, the phonons' mean energy is 57 meV, and so the Huang–Rhys factor is 27. That makes the band 0.69 eV wide at half its height in the cold, and 0.77 eV at 300 K. The two states' parabolas cross 1.2 eV up, which is the classical barrier to capture without light. Any error in HSE06's gap passes into these energies."]}, "run_times": {"this_property": ["Our DFT code, r²SCAN single point (24 atoms, 36 k-points): 7 s on 4 vCPUs (AMD EPYC 9R45).", "Our DFT code, HSE06 single point with band energies (24 atoms, 24 k-points, bands at 6 k-points): 64 s on 16 vCPUs (AMD EPYC).", "Our DFT code, r²SCAN single point with band energies (24 atoms, 90 k-points, bands at 4 k-points): 7 s on 16 vCPUs (AMD EPYC).", "Our DFT code, r²SCAN DFPT Γ-point phonons, permittivity and Born charges with their ground state (24 atoms, 36 k-points, further k-points of its own for the field's response): 52 s on 16 vCPUs (AMD EPYC).", "pydefect, finite-size charge corrections, 21 runs: 2 to 3 s each on 4 vCPUs, summing to 50 s.", "Its runs, timed or not, include those on the perfect crystal, and the semilocal search for the defect's structures."]}}